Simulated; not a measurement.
{"formula": "CaYB12", "space_group": "Fm-3m", "property": "optical response and colour of a metal", "method": {"name": "r²SCAN", "program": "dft", "known_error": "In our tests on 21 metals, its reflectance near 633 nm missed the measured one by 4 percentage points in the median, but by 19 to 28 in copper, TiN and AuAl₂, and in an earlier test by 38 in VN."}, "notes": ["The spectrum is that of independent particles, without local fields or spin–orbit coupling. The free electrons' damping isn't calculated, but taken as 0.1 eV. The transitions between bands are smeared by 0.1 eV, and their lifetimes, which would smooth peaks and dips, are left out.", "A reflectance is a flat surface's at normal incidence, and the colour is that of its mirror reflection in daylight. They and ε are means over polarisations. The film is free-standing and has that mean ε, and the sunlight is AM1.5G. The sphere is far smaller than the wavelength, and a value for a range is a mean over photon energy. The dip is the lowest clear local minimum from 390 to 750 nm, and its place is only rough.", "The lowest plasmon is taken as the first energy at which ε₁ rises through zero with an ε₂ under 2, or under 5 if that zero is sharp. The strongest peak of energy loss can lie far higher."], "structure": {"cell": {"a": 8.217}, "sites": [["Ca", "4a", 0, 0, 0], ["Y", "4b", 0.5, 0.5, 0.5], ["B", "48g", 0.1001, 0.25, 0.25]], "relaxed_in": "r²SCAN", "starting_structure": "a calculated one from the Alexandria database"}, "values": {"unscreened_plasma_energy_of_free_electrons_eV": 4.1, "lowest_plasmon_eV": 1.55, "interband_onset_eV": 0.38, "width_of_clear_window_above_plasmon_eV": 0.73, "reflectance_percent": {"450 nm": 28, "550 nm": 21, "633 nm": 13, "650 nm": 12}, "permittivity_at_633_nm": {"ε1": 4.4, "ε2": 1.0}, "dip_in_reflectance": {"wavelength_nm": 740, "reflectance_percent": 5}, "interband_ε2": {"0.5 eV": 16, "0.75 eV": 15, "1 eV": 4.0, "1.25 eV": 1.7, "1.5 eV": 1.0, "2 eV": 0.78, "3 eV": 5.0, "5 eV": 8.6}, "colour_CIELAB": {"L*": 52, "a*": -7, "b*": -13, "C*": 15}, "sunlight_absorbed_by_an_opaque_piece_percent": 59, "daylight_through_a_10_nm_film_percent": 79, "absorption_of_a_small_sphere_in_water_um2_per_um3": {"400 to 700 nm": 4.5, "700 to 1350 nm": 22}, "mean_interband_ε2_from_800_to_2500_nm": 8.9}, "ground_state": {"method": "r²SCAN", "program": "dft", "energy_above_hull_meV_per_atom": 1, "magnetic_order": "none"}, "notes_on_the_results": {"notes": ["With the transitions between bands, the lowest plasmon lies at 1.55 eV, where the mean ε₁ rises through zero and ε₂, with the free electrons' part, is 1.4.", "Up to 8 eV, the mean ε₂ of the transitions between bands has local peaks of 31 at 0.6 eV and 10 at 4.0 eV. It first reaches 1 at 0.38 eV. It stays under 1 from the plasmon up to 2.28 eV, which is a clear window of 0.73 eV.", "Between 0.5 and 5 eV, a small sphere of it in water absorbs with its most prominent peak at 1.36 eV, where its cross-section for each volume is 73 μm² per μm³ and ε is −3.2 + 2.0i. The sphere's plasmon needs ε₁ near −3.5 and a small ε₂."]}, "run_times": {"this_property": ["r²SCAN single point with independent-particle optics (14 atoms, 432 k-points, 87 bands, k·p interpolation between the k-points): 22 s on 4 vCPUs (AMD EPYC)."]}}